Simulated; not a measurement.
{"formula": "FeRh2Se4", "space_group": "Cm", "property": "electric field gradients and quadrupole couplings", "method": {"name": "r²SCAN", "program": "dft", "known_error": "In our tests on 74 crystals, none a known magnet or with a U, 83 quadrupole couplings lay typically 10% from the measured ones, but small ones can be far off, and in four salts with nearly degenerate d orbitals Fe's Mössbauer splittings were mostly 1.6 to 3 times too large."}, "notes": ["The gradients are for atoms at rest. Vzz is the tensor's principal value of largest size. A site's number counts its element's sites in the structure's order.", "The gradients are those of the magnetic state, whose order, uneven filling of the orbitals or slight distortion can give a site a gradient or an asymmetry that the structure's symmetry forbids. Where it makes a site's atoms differ, the largest is given.", "The remaining notes are on the crystal's structure and ground state.", "Without a U, r²SCAN can turn an insulating sulfide or selenide with moments into a metal, as r²SCAN did GaV₄S₈ in our tests, though most such metals had no gap in HSE06 either.", "r²SCAN can give a metal moments that are too large, or that the real one lacks, and can choose the wrong order."], "caution": "Some of these results are doubtful; see the notes after them.", "values": {"sites": {"Fe": {"Vzz_1e21_V_per_m2": -8.18, "asymmetry": 0.84, "Vzz_axis": "at 52° to its shortest bond (to Se)"}, "Rh1": {"Vzz_1e21_V_per_m2": -3.91, "asymmetry": 0.49}, "Rh2": {"Vzz_1e21_V_per_m2": -2.44, "asymmetry": 0.79}, "Se1": {"Vzz_1e21_V_per_m2": -13.9, "asymmetry": 0.19}, "Se2": {"Vzz_1e21_V_per_m2": -18.3, "asymmetry": 0.2}, "Se3": {"Vzz_1e21_V_per_m2": -15.5, "asymmetry": 0.07}, "Se4": {"Vzz_1e21_V_per_m2": -6.1, "asymmetry": 0.54}}}, "structure": {"cell": {"a": 12.651, "b": 3.647, "c": 6.238, "beta": 116.89}, "sites": [["Fe", "2a", 0, 0, 0], ["Rh", "2a", 0.253, 0, 0.3219], ["Rh", "2a", 0.528, 0, 0.6151], ["Se", "2a", 0.1533, 0, 0.8626], ["Se", "2a", 0.3759, 0, 0.764], ["Se", "2a", 0.6255, 0, 0.3388], ["Se", "2a", 0.8975, 0, 0.3013]], "relaxed_in": "r²SCAN", "starting_structure": "a calculated one from the Alexandria database"}, "ground_state": {"method": "r²SCAN", "program": "dft", "energy_above_hull_meV_per_atom": 45, "magnetic_order": "antiferromagnetic"}, "notes_on_the_results": {"notes": ["By Löwdin's projections, Fe's d orbitals hold 6.56 electrons, and dxy + dx²−y² − (dxz + dyz)/2 − dz² is −0.40, with z along the axis of Vzz. These counts move charge from anions to cations, so they compare only between sites with like neighbours, and to about 0.03 electron. A positive imbalance makes Vzz more positive, but uneven p orbitals, which aren't counted, often outweigh it.", "At Rh1, Rh2, Se1, Se2, Se3 and Se4, a coarser mesh of k-points may change the gradient by up to a quarter, or by 0.04 × 10²¹ V/m² where it is small.", "Where the asymmetry is near 1, Vzz's sign and axis say little.", "The remaining notes are on the crystal's structure and ground state.", "In its magnetic order, a distortion shifts atoms by up to 0.02 Å, which is averaged out in the structure that is given."]}, "run_times": {"this_property": ["r²SCAN single point with electric field gradients, 2 runs (14 atoms, spin-polarised): 3.7 min (384 k-points) and 18 min (800 k-points) on 16 vCPUs.", "r²SCAN single point (14 atoms, 384 k-points, spin-polarised): 2.8 min on 16 vCPUs (AMD EPYC).", "Together these used 6.5 vCPU-hours."]}}